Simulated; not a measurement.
{"formula": "CuV5O12", "space_group": "C2", "property": "electronic permittivity and Born charges", "method": {"name": "HSE06 perturbation theory, with the ions held, on the structure from r²SCAN+U (U = 1 eV on V), in its magnetic order and averaged over that order's domains", "program": "dft", "known_error": "In our tests of HSE06 on 15 magnetic insulators, beside four in which it gave no value or didn't finish, the electronic permittivity was typically 6% from the measured one, and no crystal's mean error was much over 10%, except in two compounds of Eu, whose values were 20 and 51% too high."}, "notes": ["The indices and the reflectance, at normal incidence, hold well below the gap and above the vibrations, and the polarisability is by Clausius and Mossotti's relation. A single permittivity is a mean over directions, and the single index and the reflectance follow from the mean electronic permittivity. The principal indices are listed lowest first, and the birefringence is their spread.", "Tensors have x along a and y in the plane of a and b, and a Born tensor is that of the atom at its site's listed position, with a row for each direction of the field. An element's sites are numbered in the structure's order.", "The structure's stability wasn't tested in HSE06.", "The remaining notes are on the crystal's structure and ground state.", "r²SCAN binds monovalent Cu in oxides too weakly against divalent Cu and the metal, by about 0.1 eV for each Cu atom in our test against measurement. So it makes Cu₂O unstable against CuO and Cu, though the real one is stable.", "In our tests on oxides, the gap in r²SCAN with a U missed measured ones by 0.5 eV on average, and was about as often too wide as too narrow.", "r²SCAN+U can choose the wrong magnetic order, or give one to a crystal that really has none."], "caution": "Some of these results are doubtful; see the notes after them.", "values": {"electronic_permittivity": 5.37, "refractive_index": 2.32, "principal_refractive_indices": [2.192, 2.357, 2.398], "birefringence": 0.206, "reflectance_below_the_gap": 0.158, "electronic_polarisability_Å3_per_formula_unit": 33.7, "electronic_permittivity_tensor": [[5.71, 0, 0.18], [0, 5.56, 0], [0.18, 0, 4.84]], "born_charges_e": [{"site": "Cu", "mean": 0.89, "tensor": [[0.9, 0, 0.22], [0, 0.71, 0], [-0.01, 0, 1.06]]}, {"site": "V1", "mean": 4.7, "tensor": [[5.53, 0, 0.53], [0, 5.12, 0], [0.51, 0, 3.44]]}, {"site": "V2", "mean": 4.91, "tensor": [[4.34, -1.11, -0.65], [-0.77, 4.68, 0.28], [-0.76, -0.34, 5.72]]}, {"site": "V3", "mean": 4.42, "tensor": [[3.81, 0.52, -0.27], [-0.3, 3.87, 0.13], [-0.38, 0.4, 5.59]]}, {"site": "O1", "mean": -1.79, "tensor": [[-2.51, -0.04, -1.4], [0.14, -0.82, -0.32], [-0.98, 0.03, -2.04]]}, {"site": "O2", "mean": -1.95, "tensor": [[-3.58, -0.86, -0.4], [-1.1, -1.3, 0.06], [-0.34, 0.04, -0.97]]}, {"site": "O3", "mean": -2.46, "tensor": [[-1.31, 0.73, 1.06], [0.73, -1.61, -1.88], [1.1, -2.22, -4.45]]}, {"site": "O4", "mean": -2.31, "tensor": [[-2.05, 2.26, 0.08], [1.62, -4.05, -0.04], [-0.12, 0.39, -0.83]]}, {"site": "O5", "mean": -2.4, "tensor": [[-1.15, -0.75, 1.22], [-0.48, -1.51, 1.56], [1.26, 2.25, -4.54]]}, {"site": "O6", "mean": -1.22, "tensor": [[-0.76, -0.79, -0.01], [-0.11, -2.17, -0.05], [-0.03, -0.31, -0.72]]}]}, "structure": {"cell": {"a": 9.858, "b": 8.831, "c": 5.806, "beta": 109.63}, "sites": [["Cu", "2a", 0, 0.9966, 0], ["V", "2b", 0, 0.8258, 0.5], ["V", "4c", 0.1978, 0.4965, 0.4838], ["V", "4c", 0.2063, 0.3143, 0.9979], ["O", "4c", 0.1119, 0.8308, 0.8728], ["O", "4c", 0.121, 0.9877, 0.4283], ["O", "4c", 0.1305, 0.4122, 0.1954], ["O", "4c", 0.1357, 0.6752, 0.4658], ["O", "4c", 0.1457, 0.3914, 0.6949], ["O", "4c", 0.1551, 0.1371, 0.987]], "relaxed_in": "r²SCAN+U (U = 1 eV on V)", "starting_structure": "a calculated one from the Materials Project"}, "ground_state": {"method": "r²SCAN+U", "program": "dft", "energy_above_hull_meV_per_atom": 23, "magnetic_order": "ferromagnetic"}, "notes_on_the_results": {"notes": ["Where the gap without exact exchange is narrow or closed, as it is here, HSE06's electronic permittivity can be far off.", "The remaining notes are on the crystal's structure and ground state.", "The crystal's relaxation began in space group C2 with 36 atoms in the primitive cell, and ended within 0.03 Å of a smaller cell in that group."]}, "run_times": {"this_property": ["HSE06 single point (18 atoms, 36 k-points, spin-polarised): 2.2 h on 16 vCPUs (Intel Xeon).", "HSE06 DFPT permittivity and Born charges with their ground state (18 atoms, 36 k-points, spin-polarised): 3.3 h on 32 vCPUs (Intel Xeon).", "Together these used 140 vCPU-hours."]}}